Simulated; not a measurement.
{"formula": "ZrSn2", "space_group": "Fddd", "property": "electron–phonon coupling and superconductivity", "method": {"name": "Harmonic phonons and their coupling to the electrons by linear response in r²SCAN, without spin–orbit coupling, and then the isotropic Eliashberg equations, with an assumed μ* of 0.13, the conventional value (arXiv:cond-mat/9604124), which we take at the phonons' root mean square energy", "program": "dft", "known_error": "In our tests on 39 superconductors it gave 0.3 to 5.5 times the measured transition temperature, and typically 1.3 times, on 20 its λ was typically 1.5 times the value inferred from experiment, and a few metals that hardly superconduct, or don't, got transitions of up to 12 K."}, "notes": ["The mesh of phonons stands for a supercell 11 Å wide. The electrons' smearing of 0.4 eV, with which the phonons were calculated, can hide a weak charge-density wave. For the sums over the Fermi surface, the phonons and their coupling were interpolated onto a much denser mesh.", "A transition temperature of zero means that none was found down to 0.1 K."], "caution": "Some of these results are doubtful; see the notes after them.", "structure": {"origin_choice": 2, "cell": {"a": 5.692, "b": 9.658, "c": 9.952}, "sites": [["Zr", "8a", 0.125, 0.125, 0.125], ["Sn", "16f", 0.125, 0.456, 0.125]], "relaxed_in": "r²SCAN", "starting_structure": "a calculated one from the Materials Project"}, "values": {"electron_phonon_coupling_lambda": 0.29, "lambda_by_the_element_that_moves": {"Zr": 0.09, "Sn": 0.2}, "three_lowest_branches_share_of_lambda_percent": 22, "most_strongly_coupled_share_of_the_zone_that_gives_half_of_lambda_percent": 41, "superconducting_temperature_K": 0.0, "superconducting_temperature_at_other_mu_star_K": {"0.10": 0, "0.16": 0}, "superconducting_temperature_anisotropic_K": 0.0, "sommerfeld_coefficient_with_phonon_enhancement_mJ_per_K2_per_mol_of_formula_units": 2.9, "states_of_both_spins_at_fermi_level_per_eV_per_atom": 0.32, "plasma_energy_eV": 4.7, "root_mean_square_fermi_speed_1e6_m_per_s": 0.77, "coupling_weighted_logarithmic_mean_phonon_energy_meV": 14, "coupling_weighted_root_mean_square_phonon_energy_meV": 16, "lambda_times_mean_square_phonon_energy_meV2": 74, "phonon_energy_below_which_half_of_lambda_lies_meV": 14, "highest_phonon_energy_meV": 27}, "ground_state": {"method": "r²SCAN", "program": "dft", "energy_above_hull_meV_per_atom": 0, "magnetic_order": "none"}, "notes_on_the_results": {"notes": ["With an eighth of the points on the mesh for the Fermi surface, λ comes out 1% lower. The full mesh's density of states is within 3% of the converged one. The phonons' own mesh wasn't refined.", "The remaining notes are on the crystal's structure and ground state.", "Learned potentials relaxed some other structures of this formula and put them higher, and DFT didn't calculate them, so one may still be lower."]}, "run_times": {"this_property": ["r²SCAN single point, 2 runs (6 atoms): 4 s (4×4×4 k-mesh) and 17 s (9×9×9 k-mesh) on 4 vCPUs.", "r²SCAN relaxation (6 atoms, 288 k-points, 4 steps): 19 s on 4 vCPUs (Intel Xeon Platinum 8488C).", "r²SCAN DFPT electron–phonon coupling with its ground state, Boltzmann resistivity and Eliashberg equations (6 atoms, 6×6×6 k-mesh, 2×2×2 q-mesh, 16×16×16 fine k- and q-mesh): 8.6 min on 60 vCPUs (Intel Xeon).", "Together these used 8.7 vCPU-hours."]}}